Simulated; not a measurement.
{"formula": "LiAc2IrO6", "space_group": "P2_1/c", "property": "orbital make-up of the electronic states", "method": {"name": "r²SCAN, with Löwdin's projections of the states", "program": "our DFT code", "known_error": "In our tests on 61 crystals, our DFT code and VASP agreed within 0.05 eV on a centre and 1 point on a share nine times in ten, but another choice of orbitals often changes a share by 10 to 60% of itself, and typically moves a centre by 0.1 eV, or by 0.3 for an early metal's d and 0.7 for a metal's p."}, "notes": ["Our DFT code projects the states on free atoms' orbitals, made orthogonal by Löwdin's method, and our own script averages over energy, so counts and shares are approximate.", "A shell's centre is the mean energy of the middle 80% of its filled states, over all its element's atoms, and its marks are the means around their 10% and 90% points. Its count includes its share of the bonds, so a formally empty shell has one too.", "What a shell has below the lowest energy that is counted, as in the 2s bands of N, O and F, is left out, so its count can be short.", "Energies are from the Fermi level, and states are counted down to −12 eV. A shell may have gaps between its marks, so its centre is a mean and needn't be a level. Weight in a distant band can pull a mark far out, and the centre too.", "Densities of states are of both spins, and are converged to about 5%, except beside narrow peaks and in dips. Those at the Fermi level are averaged over about 0.1 eV, so beside a steep edge they take in its tail.", "The rest of the states lies in shells that aren't named, such as most elements' outer s, or in no orbital, as between the atoms. Most metals' empty p shells aren't projected on, so their neighbours' counts and shares take in part of that weight.", "The d shell of Ac is wide enough to take in part of the neighbours' states, so its weight in the filled states and at the Fermi level can be too high.", "The f shell of Ac is empty in the free atom, so its count is mixed in from other states, and its weight in the filled states and at the Fermi level depends much on the projection.", "These states are calculated without spin–orbit coupling, which would split Ir 5d.", "The remaining notes are on the crystal's structure and ground state.", "The ground state's two gaps alone don't show whether spin–orbit coupling has inverted the bands.", "Without a U, r²SCAN can turn an insulating oxide or halide with moments into a metal.", "The magnetic orders were compared without spin–orbit coupling, which is strong on Ir, and can change which is lowest.", "r²SCAN can give a metal moments that are too large, or that the real one lacks, and can choose the wrong order."], "caution": "The crystal's structure or ground state is in some doubt; see the notes after the results.", "structure": {"cell": {"a": 5.692, "b": 5.597, "c": 9.838, "beta": 125.63}, "sites": [["Li", "2a", 0, 0, 0], ["Ac", "4e", 0.2513, 0.0201, 0.7487], ["Ir", "2d", 0.5, 0, 0.5], ["O", "4e", 0.2017, -0.0021, 0.2566], ["O", "4e", 0.2637, 0.7226, 0.0297], ["O", "4e", 0.3087, 0.2367, 0.0292]], "relaxed_in": "r²SCAN", "starting_structure": "a guess, made by putting other elements into another crystal's structure, and relaxing or resizing it with learned potentials"}, "values": {"filled_shells": {"Ac 6d": {"electrons_per_atom": 1.0, "centre_eV": -4.1, "lower_mark_eV": -6.5, "upper_mark_eV": -1.7}, "Ac 5f": {"electrons_per_atom": 0.4, "centre_eV": -3.73, "lower_mark_eV": -6.3, "upper_mark_eV": -1.8}, "Ir 5d": {"electrons_per_atom": 6.3, "centre_eV": -4.75, "lower_mark_eV": -6.8, "upper_mark_eV": -0.5}, "O 2p": {"electrons_per_atom": 4.8, "centre_eV": -3.64, "lower_mark_eV": -6.3, "upper_mark_eV": -1.8}}, "states_at_the_fermi_level_per_eV_per_atom": 0.15, "mean_states_per_eV_per_atom_in_ranges_from_the_fermi_level": {"−1.5 to 0 eV": 0.26, "−0.3 to 0 eV": 0.22, "0 to 0.3 eV": 0.36, "0 to 1.5 eV": 0.13}, "shares_at_the_fermi_level_percent": {"Ir 5d": 53, "O 2p": 39, "Ac 6d": 4, "Ac 5f": 1, "the rest": 3}, "states_at_the_fermi_level_per_eV_per_atom_of_its_element": {"Ac 6d": 0.034, "Ac 5f": 0.011, "Ir 5d": 0.82, "O 2p": 0.099}}, "ground_state": {"method": "r²SCAN", "program": "our DFT code", "energy_above_hull_meV_per_atom": 0, "magnetic_order": "ferromagnetic"}, "notes_on_the_results": {"notes": ["Within 1.5 eV of the Fermi level the density of states, per eV and atom and averaged over about 0.1 eV, is highest (0.47) at +0.35 eV. It stays above half of that from +0.08 to +0.47 eV. Within 1.5 eV of the Fermi level it is lowest (0.000) at the upper end of that range.", "The remaining notes are on the crystal's structure and ground state.", "By the formula's charges, its Ir has four 5d electrons, and in an octahedron spin–orbit coupling usually leaves such an ion with no moment (J = 0). So the real crystal may well have no moments on Ir, and no order of them. In our tests K₂OsBr₆ and Ba₂YIrO₆ kept their moments even with the coupling, though both are really non-magnetic (Warzanowski et al., doi:10.1103/PhysRevB.108.125120, 2023; and Hammerath et al., arXiv:1707.06027, 2017)."]}, "run_times": {"this_property": ["Our DFT code, r²SCAN single point with density of states (20 atoms, 210 k-points, 1,296-point k-mesh for the density of states, spin-polarised): 6.3 min on 16 vCPUs (Intel Xeon)."]}}